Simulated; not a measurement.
{"formula": "NaBO2", "space_group": "R-3c", "property": "the cohesive energy", "method": {"name": "diffusion Monte Carlo on cohesion, starting from the crystal as relaxed in r²SCAN", "program": "QMCPACK 4.4.0; Quantum ESPRESSO 7.5", "as_run": ["QMCPACK calculated the energy by diffusion Monte Carlo, with the nodes of LDA's orbitals, for the structure that r²SCAN relaxed, and moved no atom."], "by_quantity": ["cohesive energy: diffusion Monte Carlo"], "in_general": "Fixed-node diffusion Monte Carlo on LDA's orbitals with ccECP pseudopotentials, extrapolated from two supercells and two time steps, without vibrations or spin–orbit coupling. In our tests this set-up missed twelve simple crystals' measurements without zero-point energy (Goldzak et al., 2022) by 0.05 eV per atom on average and 0.12 at most. r²SCAN's average was 0.06. This set-up missed some compounds of Ti or later groups' metals by up to 0.8. Quantum ESPRESSO gives the crystal's orbitals and size corrections, and QMCPACK its energy. The free atoms are QMCPACK's on PySCF's orbitals, or PySCF's alone for H, Li, Be, Na and Mg. Our own scripts extrapolate the energies.", "caveats": ["The error is that of the walks' statistics and of the extrapolation from two supercells to an endless crystal, with an allowance for the fixed nodes and the pseudopotentials. That allowance, 0.06 eV per atom, mostly cancels between two forms of one formula. But a run scatters by about 0.02, or about its statistical error where that is larger, and such scatter doesn't cancel."]}, "notes": ["QMCPACK calculated the energy by diffusion Monte Carlo, with the nodes of LDA's orbitals, for the structure that r²SCAN relaxed, and moved no atom.", "The error is that of the walks' statistics and of the extrapolation from two supercells to an endless crystal, with an allowance for the fixed nodes and the pseudopotentials. That allowance, 0.06 eV per atom, mostly cancels between two forms of one formula. But a run scatters by about 0.02, or about its statistical error where that is larger, and such scatter doesn't cancel. The statistical error is a chosen aim, which longer walks would lower."], "values": {"cohesive_energy_by_diffusion_Monte_Carlo_in_eV_per_atom": 5.65, "correction_by_diffusion_Monte_Carlo_to_the_cohesive_energy_in_eV_per_atom": -0.02}, "structure": {"cell": {"a": 11.861, "c": 6.346}, "sites": [["Na", "18e", 0.4376, 0, 0.25], ["B", "18e", 0.1213, 0, 0.25], ["O", "18e", 0.2315, 0, 0.25], ["O", "18e", 0.8834, 0, 0.25]], "relaxed_in": "r²SCAN", "starting_structure": "a calculated one from the Materials Project"}, "notes_on_the_results": {"notes": ["Cohesive energy by diffusion Monte Carlo: 5.65 ± 0.07 eV per atom, from free atoms with the same pseudopotentials, without zero-point motion.", "r²SCAN itself gives 5.67 eV per atom, so the correction by diffusion Monte Carlo is −0.02 ± 0.07.", "The walks were in supercells of 24 and 72 atoms at a time step of 0.025 Ha⁻¹, and in the smaller at 0.05 too. Their cohesive energies were first corrected in LDA, by +0.006 and +0.000 eV per atom for their k-points, and by −0.243 and −0.081 for their size, after Kwee, Zhang and Krakauer (2008). The extrapolation to an endless crystal then changes the larger's by +0.010, and that to no time step by −0.032. The walks' statistics alone give an error of 0.015."], "on_the_method": {"uncertainty_of_the_calculation": {"cohesive energy": "0.07 eV per atom"}}}, "run_times": {"this_calculation": ["Quantum ESPRESSO, LDA ground states without and with the KZK finite-size correction (24 atoms, 4×4×4 k-mesh, 420 Ry cutoff): 7.0 min on 32 vCPUs (AMD EPYC)."]}}